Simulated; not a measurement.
{"series": "Exchange of hydroxide, oxide or water for H₄SiO₄, to give M(IV) with 1 × silicate, at a net charge of +2", "what_changes": "the element M", "about": "These values are gathered from the members' own records, and the series may have further members that aren't given here. A pair of members is compared in the methods that have both. The methods disagree on it if two put it in opposite orders, each by more than any stated margin, and it's otherwise too close to tell if one is within that margin. Signs are counted likewise. A percentage is null where the mean size is within the margin. Agreement between methods doesn't show that they're right.", "quantities": [{"quantity": "log₁₀ K of exchange, with 12 outer waters", "methods_and_checks": ["Single points in def2-TZVPD and SMD water, with any CCSD(T) in a local approximation (DLPNO) and near its basis limit, on B3LYP-D4's structures and vibrations of the lowest forms that a learned potential proposed, at 25 °C. Any CCSD(T) has ωB97M-V's outer waters. All methods share their arrangements, which scatter by about 6 kJ/mol a solute, so small differences between members may be chance. We found too few measured constants of this sort to check it. As a rough guide, this is the check of our binding constants. Against 553 binding constants that were measured, or follow from measured constants, ωB97M-V's values with 12 outer waters were 2.5 powers of ten off on average (50% of their mean size), with a mean error of +1.8.", {"for": ["Ti"], "about": "The local approximation can err more for a metal's oxo ions than for other species. On seven such reactions it was within 0.04 eV of canonical CCSD(T) for four, and off by 1.0, 2.2 and 2.3 powers of ten for the rest, the last being for HMnO₄'s pKa with no outer waters, which it puts at −2.0 against the canonical −4.3 (about 50% off)."}], "members": [{"member": "Ti", "note": "[TiO(H₂O)₅]²⁺ + H₄SiO₄ ⇌ [Ti(H₃SiO₄)(OH)(H₂O)₄]²⁺ + H₂O.", "ωB97M-V": 2.6, "PBE0-D3(BJ)": 2.7, "r²SCAN-D4": 3.4}, {"member": "Zr", "note": "[Zr(OH)₂(H₂O)₆]²⁺ + H₄SiO₄ ⇌ [Zr(H₃SiO₄)(OH)(H₂O)₆]²⁺ + H₂O.", "ωB97M-V": 3.5, "PBE0-D3(BJ)": 4.2, "r²SCAN-D4": 2.3}, {"member": "Hf", "note": "[Hf(OH)₂(H₂O)₆]²⁺ + H₄SiO₄ ⇌ [Hf(H₃SiO₄)(OH)(H₂O)₅]²⁺ + 2 H₂O.", "ωB97M-V": 2.2, "PBE0-D3(BJ)": 4.4, "r²SCAN-D4": 1.7, "CCSD(T)": 3.4}]}, {"quantity": "log₁₀ K of exchange, with no outer waters", "methods_and_checks": ["Single points in def2-TZVPD and SMD water, with any CCSD(T) in a local approximation (DLPNO) and near its basis limit, on B3LYP-D4's structures and vibrations of the lowest forms that a learned potential proposed, at 25 °C. Each species' form was chosen by ωB97M-V, allowing for outer waters, and so needn't be its lowest without them, or in another method. We found too few measured constants of this sort to check it. As a rough guide, this is the check of our binding constants. Against 553 binding constants that were measured, or follow from measured constants, ωB97M-V's values with no outer waters were 9.3 powers of ten off on average (185% of their mean size), with a mean error of +9.3.", {"for": ["Ti"], "about": "The local approximation can err more for a metal's oxo ions than for other species. On seven such reactions it was within 0.04 eV of canonical CCSD(T) for four, and off by 1.0, 2.2 and 2.3 powers of ten for the rest, the last being for HMnO₄'s pKa with no outer waters, which it puts at −2.0 against the canonical −4.3 (about 50% off)."}], "members": [{"member": "Ti", "note": "[TiO(H₂O)₅]²⁺ + H₄SiO₄ ⇌ [Ti(H₃SiO₄)(OH)(H₂O)₄]²⁺ + H₂O.", "ωB97M-V": -0.6, "PBE0-D3(BJ)": 1.0, "r²SCAN-D4": 1.9, "LC-ωPBE-D3(BJ)": -1.0}, {"member": "Zr", "note": "[Zr(OH)₂(H₂O)₆]²⁺ + H₄SiO₄ ⇌ [Zr(H₃SiO₄)(OH)(H₂O)₆]²⁺ + H₂O.", "ωB97M-V": 2.1, "PBE0-D3(BJ)": 2.5, "r²SCAN-D4": 1.8, "LC-ωPBE-D3(BJ)": 2.8}, {"member": "Hf", "note": "[Hf(OH)₂(H₂O)₆]²⁺ + H₄SiO₄ ⇌ [Hf(H₃SiO₄)(OH)(H₂O)₅]²⁺ + 2 H₂O.", "ωB97M-V": 4.4, "PBE0-D3(BJ)": 6.1, "r²SCAN-D4": 4.3, "LC-ωPBE-D3(BJ)": 6.1, "CCSD(T)": 5.6}]}, {"quantity": "the product's shortest bond from the centre to that ligand, in Å", "methods_and_checks": ["B3LYP-D4 in C-PCM water, with no outer waters. Each species' form was chosen by ωB97M-V, allowing for outer waters, and so needn't be its lowest without them, or in another method."], "members": [{"member": "Ti", "note": "In [Ti(H₃SiO₄)(OH)(H₂O)₄]²⁺.", "B3LYP-D4": 1.79}, {"member": "Zr", "note": "In [Zr(H₃SiO₄)(OH)(H₂O)₆]²⁺.", "B3LYP-D4": 2.005}, {"member": "Hf", "note": "In [Hf(H₃SiO₄)(OH)(H₂O)₅]²⁺.", "B3LYP-D4": 2.015}]}]}